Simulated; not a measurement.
{"material": "amorphous SiO₂/largely crystalline HfO₂ with an oxide layer of 75% Be and 25% Y", "family": "dipole layers between amorphous silica and largely crystalline hafnia", "design": {"dopant": "Be", "codopant": "Y", "share": 25}, "added_cations_1e14_per_cm2": {"Be": 5.44, "Y": 1.81}, "method": "Learned potentials made this structure. NEP89 quenched the two films, and PET-MAD relaxed them, and then, with every mass set to 25 u, melted the middle of the stack at 5000 K, held it at 3200 K for 4.5 ps, cooled it to 1400 K in 9 ps and then to 100 K, and relaxed it. r²SCAN at 500 eV (PAW, Γ point, dipole correction) then relaxed it for up to 12 steps, towards 0.12 eV/Å. Atoms tagged 0 stayed where the potentials put them, and those tagged 2 moved as one body. The undoped stacks' and crystalline oxides' values were calculated beforehand in the DFT code, with the same PAW files. A threshold shift is the vacuum step of a blank, which is the same stack with a layer of HfO₂, less this stack's.", "check_against_measurements": "This method missed its check: for six elements, differences between mean shifts were 0.32 V off, where 0.25 was allowed and predicting no change gives 0.44. That supports a large change's direction, and not its size. The other quantities are unchecked. No measured shift was compared for Be. Measured with Y alone, in other stacks: −0.14 V for 0.1 nm of its oxide, and −0.22 V for 0.7 nm (Zheng et al., IEEE Transactions on Electron Devices, 2022).", "limits": "There is no silicon channel, gate metal or fixed charge, and the layer was put at the interface by hand. The potentials have no explicit long-range electrostatics. PET-MAD's energies favour large dipoles more than r²SCAN's do, so it probably exaggerates differences between layers. The slab's free faces can set its gap. The melt's height is fixed by an assumed volume for each oxide, which the added thickness mostly repeats.", "note": "This is one small glass. Its step scatters from glass to glass by 0.6 to 1.2 V, depending on the layer, so only the mean of many is a prediction. A state's shares are as the DFT code divides it among the atoms, and another division would give other shares.", "zero_of_the_shifts": "The blank only adds HfO₂ to HfO₂, which should shift nothing, yet its vacuum step lies 0.26 ± 0.05 V from that of the stack with no layer, for an unknown cause. So the zero of these shifts is unsure by about that much, and those from the blank were mostly more negative than the measured ones. This layer's mean shift is negative from the blank and positive from the stack with no layer, so the calculation doesn't show which way it moves a threshold.", "threshold_shift_of_all_cells_V": {"mean": -0.084, "standard_error": 0.073, "cells": 128, "mean_from_the_stack_with_no_layer": 0.18}, "r2SCAN": {"vacuum_step_hafnia_less_silica_eV": -1.165, "slab_gap_eV": 3.113, "highest_filled_state_shares": {"O": 0.91, "Si": 0.01, "Hf": 0.0, "Be": 0.07, "Y": 0.0}, "lowest_empty_state_shares": {"O": 0.41, "Si": 0.0, "Hf": 0.58, "Be": 0.0, "Y": 0.0}, "threshold_shift_V": -0.385, "largest_force_left_eV_per_angstrom": 0.112, "dopants": {"Be": {"effective_coordination_number": 3.18, "oxygen_bond_angstrom": 1.588, "share_of_its_oxygens_on_Si": 0.36, "share_of_its_oxygens_on_Hf": 0.43}, "Y": {"effective_coordination_number": 5.49, "oxygen_bond_angstrom": 2.28, "share_of_its_oxygens_on_Si": 0.45, "share_of_its_oxygens_on_Hf": 0.45}}, "Si_O_Si_bridges": 46, "oxygens_on_one_Si": 5, "O_O_bonds": 0}, "structure_from_the_learned_potentials": {"cell_angstrom": [10.5, 10.5, 28.0], "elements": "O O Si O O O O O O O Si O O O Si Si O O Si Si O O Si Si O O Si O Si Si O Si Si Si Si Si O Si Si O Si O Si O O O O O Si O O O O O O Si O O O O O O O Si O O Si O O O O O Hf O O Hf O O O O O Hf Hf Hf O Hf O O O O Hf O O O Hf O O Hf Hf O O O O O O O Hf O O O Hf Hf Hf O O O O O O O O Hf O O O Hf Hf Hf O Hf O Hf O O Hf O O O O Hf Hf Hf O O O Be O O O O Y Be Be O O Y O O Be Be Be", "tags": "01011101001011010000100101111100011100000000010100001111011111011111100021121221221111222221221111221121121221112112212122112112122221121122122111111111111111111", "positions_angstrom": [[8.918, 8.432, 8.354], [1.585, 2.201, 15.769], [9.775, 1.052, 7.12], [8.083, 10.273, 10.128], [9.946, 8.248, 10.829], [5.703, 0.715, 11.087], [4.837, 8.443, 7.952], [7.493, 5.645, 15.028], [6.283, 1.078, 8.568], [0.777, 1.049, 6.533], [6.697, 7.987, 12.245], [5.702, 6.305, 5.524], [1.097, 0.073, 10.765], [4.824, 6.598, 9.92], [7.134, 6.383, 6.396], [2.517, 9.85, 11.044], [3.78, 4.45, 5.269], [2.109, 9.531, 5.408], [1.842, 8.138, 6.249], [5.511, 2.351, 7.922], [2.124, 8.368, 11.416], [2.535, 3.349, 7.222], [4.111, 5.93, 5.919], [7.899, 3.917, 10.403], [6.579, 3.515, 7.699], [1.152, 6.142, 11.236], [0.523, 1.305, 9.884], [3.769, 5.028, 11.656], [0.706, 7.646, 11.715], [8.611, 8.716, 9.963], [4.159, 5.885, 7.543], [8.142, 3.76, 7.421], [2.794, 3.078, 8.792], [10.232, 3.394, 12.105], [2.207, 4.918, 11.169], [8.596, 6.495, 14.225], [8.94, 2.442, 6.821], [2.239, 0.499, 6.106], [9.228, 8.556, 6.763], [8.087, 7.658, 5.994], [5.133, 6.892, 8.386], [8.111, 5.044, 6.396], [3.501, 2.99, 5.958], [4.367, 2.756, 8.991], [4.866, 2.257, 6.448], [10.342, 2.298, 10.908], [2.849, 6.98, 5.6], [6.498, 4.738, 10.671], [3.508, 9.333, 8.281], [3.264, 0.193, 7.387], [6.653, 6.576, 7.938], [2.259, 8.384, 7.818], [7.327, 7.998, 10.714], [0.545, 7.75, 13.336], [1.387, 3.853, 12.168], [5.036, 0.268, 12.485], [0.204, 7.961, 6.306], [2.283, 4.342, 9.664], [7.569, 2.342, 10.506], [5.69, 6.715, 12.331], [5.852, 9.333, 12.745], [0.673, 0.347, 13.967], [8.663, 4.085, 8.932], [6.937, 0.932, 10.072], [3.526, 9.798, 9.797], [9.006, 4.31, 11.553], [5.237, 5.655, 11.191], [1.884, 1.849, 9.239], [9.876, 5.615, 13.805], [9.102, 10.183, 6.511], [2.8, 1.732, 5.175], [9.939, 0.973, 8.74], [10.375, 7.944, 22.398], [5.192, 2.545, 19.045], [8.951, 2.575, 18.314], [6.875, 2.696, 22.4], [1.682, 5.094, 19.122], [1.628, 3.989, 22.772], [3.375, 1.221, 21.011], [5.166, 7.822, 18.981], [10.373, 9.195, 20.814], [3.375, 2.695, 22.398], [5.178, 1.022, 17.648], [0.018, 8.984, 18.634], [8.922, 0.661, 15.23], [8.396, 6.255, 17.111], [8.625, 1.55, 22.825], [3.375, 6.472, 21.013], [6.876, 6.471, 21.012], [8.623, 9.239, 22.772], [8.625, 5.358, 21.3], [8.605, 10.302, 19.058], [10.376, 6.473, 21.009], [1.624, 1.548, 22.823], [1.808, 1.022, 17.418], [8.615, 5.017, 19.18], [3.436, 10.254, 17.232], [10.404, 3.963, 18.731], [3.375, 7.945, 22.4], [5.124, 1.549, 22.824], [1.664, 10.32, 19.17], [9.084, 7.421, 15.507], [10.374, 1.222, 21.012], [1.5, 2.579, 18.645], [6.827, 4.94, 17.359], [5.126, 6.799, 22.824], [5.16, 6.322, 17.379], [6.874, 9.194, 20.816], [10.374, 3.946, 20.818], [5.157, 10.32, 19.22], [6.94, 8.839, 18.678], [8.442, 0.893, 17.171], [6.876, 7.944, 22.399], [1.612, 7.738, 19.021], [0.67, 8.144, 16.801], [5.121, 3.989, 22.773], [8.621, 3.991, 22.774], [10.157, 2.626, 13.503], [6.875, 1.222, 21.013], [4.878, 5.114, 19.057], [8.627, 6.798, 22.825], [5.125, 0.108, 21.299], [4.817, 5.738, 15.445], [10.48, 0.065, 17.181], [3.375, 3.945, 20.814], [3.396, 3.697, 18.719], [7.025, 3.537, 18.685], [1.624, 0.109, 21.297], [2.951, 4.628, 16.907], [5.125, 5.359, 21.3], [5.124, 9.239, 22.773], [8.623, 0.11, 21.299], [6.874, 3.944, 20.816], [8.818, 7.77, 18.488], [3.379, 8.804, 18.733], [1.623, 9.239, 22.77], [6.752, 7.49, 17.102], [10.298, 5.292, 17.197], [3.375, 9.193, 20.815], [10.375, 2.695, 22.4], [1.632, 6.39, 17.241], [1.624, 5.359, 21.3], [1.624, 6.798, 22.825], [6.774, 10.173, 17.164], [1.893, 6.01, 15.111], [9.934, 1.284, 14.243], [7.96, 7.63, 13.204], [3.418, 7.351, 17.236], [3.454, 3.529, 14.599], [3.631, 2.274, 17.138], [2.057, 1.962, 13.657], [3.34, 5.172, 15.217], [4.884, 3.01, 13.929], [6.806, 2.166, 17.124], [4.842, 1.424, 13.602], [10.334, 9.206, 15.084], [3.372, 0.077, 12.225], [5.903, 4.008, 13.651], [0.72, 6.31, 14.14], [2.861, 3.174, 16.03], [6.044, 5.12, 14.626]]}, "structure_after_r2SCAN": {"cell_angstrom": [10.5, 10.5, 28.0], "elements": "O O Si O O O O O O O Si O O O Si Si O O Si Si O O Si Si O O Si O Si Si O Si Si Si Si Si O Si Si O Si O Si O O O O O Si O O O O O O Si O O O O O O O Si O O Si O O O O O Hf O O Hf O O O O O Hf Hf Hf O Hf O O O O Hf O O O Hf O O Hf Hf O O O O O O O Hf O O O Hf Hf Hf O O O O O O O O Hf O O O Hf Hf Hf O Hf O Hf O O Hf O O O O Hf Hf Hf O O O Be O O O O Y Be Be O O Y O O Be Be Be", "tags": "01011101001011010000100101111100011100000000010100001111011111011111100021121221221111222221221111221121121221112112212122112112122221121122122111111111111111111", "positions_angstrom": [[8.918, 8.432, 8.354], [1.623, 1.846, 15.471], [9.775, 1.052, 7.12], [8.091, 10.226, 10.121], [9.959, 8.271, 10.784], [5.733, 0.541, 11.074], [4.837, 8.443, 7.952], [7.58, 5.14, 14.498], [6.283, 1.078, 8.568], [0.777, 1.049, 6.533], [6.796, 7.76, 12.15], [5.702, 6.305, 5.524], [1.159, 0.307, 10.919], [4.824, 6.614, 9.927], [7.134, 6.383, 6.396], [2.514, 9.912, 11.063], [3.78, 4.45, 5.269], [2.109, 9.531, 5.408], [1.842, 8.138, 6.249], [5.511, 2.351, 7.922], [2.063, 8.434, 11.385], [2.535, 3.349, 7.222], [4.111, 5.93, 5.919], [7.82, 3.848, 10.344], [6.579, 3.515, 7.699], [1.159, 6.14, 10.989], [0.476, 1.446, 9.917], [3.724, 5.035, 11.614], [0.717, 7.585, 11.57], [8.61, 8.689, 9.931], [4.159, 5.885, 7.543], [8.142, 3.76, 7.421], [2.794, 3.078, 8.792], [10.133, 3.603, 12.216], [2.186, 4.896, 11.106], [8.708, 6.033, 13.846], [8.94, 2.442, 6.821], [2.239, 0.499, 6.106], [9.228, 8.556, 6.763], [8.087, 7.658, 5.994], [5.133, 6.892, 8.386], [8.111, 5.044, 6.396], [3.501, 2.99, 5.958], [4.367, 2.756, 8.991], [4.866, 2.257, 6.448], [10.322, 2.538, 10.854], [2.849, 6.98, 5.6], [6.384, 4.624, 10.445], [3.508, 9.333, 8.281], [3.264, 0.193, 7.387], [6.653, 6.576, 7.938], [2.259, 8.384, 7.818], [7.361, 7.881, 10.616], [0.559, 7.414, 13.18], [1.382, 3.89, 12.145], [5.174, 0.027, 12.497], [0.204, 7.961, 6.306], [2.295, 4.355, 9.606], [7.564, 2.268, 10.482], [5.819, 6.479, 12.285], [5.954, 9.071, 12.682], [0.596, 0.04, 13.663], [8.663, 4.085, 8.932], [6.933, 0.868, 10.058], [3.478, 9.827, 9.788], [8.789, 4.321, 11.555], [5.213, 5.537, 11.112], [1.861, 1.867, 9.212], [10.046, 5.12, 13.362], [9.102, 10.183, 6.511], [2.8, 1.732, 5.175], [9.939, 0.973, 8.74], [10.515, 7.427, 21.988], [5.283, 2.018, 18.659], [9.052, 2.127, 17.946], [7.014, 2.179, 21.991], [1.818, 4.607, 18.733], [1.767, 3.472, 22.362], [3.514, 0.704, 20.601], [5.303, 7.31, 18.562], [10.513, 8.678, 20.405], [3.515, 2.178, 21.988], [5.284, 0.536, 17.223], [0.15, 8.522, 18.237], [8.883, 0.27, 14.889], [8.557, 5.756, 16.798], [8.765, 1.033, 22.415], [3.514, 5.954, 20.603], [7.016, 5.954, 20.602], [8.763, 8.722, 22.363], [8.765, 4.841, 20.89], [8.731, 9.814, 18.67], [10.516, 5.956, 20.599], [1.764, 1.031, 22.413], [1.921, 0.558, 17.015], [8.738, 4.556, 18.758], [3.549, 9.782, 16.828], [10.543, 3.465, 18.333], [3.515, 7.428, 21.99], [5.264, 1.032, 22.414], [1.795, 9.833, 18.752], [9.332, 6.785, 15.158], [10.514, 0.705, 20.602], [1.633, 2.085, 18.283], [6.972, 4.461, 16.899], [5.265, 6.282, 22.415], [5.304, 5.84, 16.962], [7.014, 8.677, 20.406], [10.514, 3.429, 20.408], [5.284, 9.806, 18.796], [7.054, 8.356, 18.27], [8.528, 0.465, 16.84], [7.016, 7.426, 21.99], [1.735, 7.253, 18.62], [0.793, 7.73, 16.41], [5.26, 3.472, 22.363], [8.761, 3.474, 22.365], [10.11, 2.434, 13.37], [7.015, 0.704, 20.603], [5.09, 4.572, 18.637], [8.767, 6.281, 22.415], [5.264, -0.409, 20.89], [4.922, 5.302, 15.028], [10.567, -0.364, 16.788], [3.514, 3.428, 20.405], [3.521, 3.202, 18.326], [7.078, 3.095, 18.281], [1.763, -0.408, 20.887], [3.092, 4.182, 16.545], [5.264, 4.842, 20.89], [5.264, 8.722, 22.363], [8.763, -0.407, 20.89], [7.014, 3.427, 20.407], [8.951, 7.298, 18.106], [3.516, 8.324, 18.318], [1.763, 8.722, 22.361], [6.91, 7.0, 16.685], [10.456, 4.803, 16.814], [3.515, 8.676, 20.405], [10.515, 2.178, 21.991], [1.759, 5.946, 16.873], [1.764, 4.842, 20.89], [1.763, 6.281, 22.415], [6.898, 9.7, 16.775], [2.025, 5.584, 14.74], [9.864, 0.982, 13.934], [8.137, 7.349, 13.005], [3.554, 6.882, 16.84], [3.506, 3.115, 14.242], [3.734, 1.802, 16.735], [1.855, 1.77, 13.323], [3.447, 4.729, 14.815], [4.967, 2.626, 13.66], [6.898, 1.715, 16.758], [5.218, 1.052, 13.71], [10.29, 8.862, 14.772], [3.467, 0.004, 12.256], [5.835, 3.674, 13.109], [0.849, 5.959, 13.856], [2.955, 2.733, 15.676], [6.098, 4.735, 14.116]]}, "run_times": ["melt and quench of 2 cells with the learned potential PET-MAD, 64 runs (161 atoms): 2,073 to 7,025 s each on 4 vCPUs (AMD EPYC, Intel Xeon).", "r²SCAN relaxation, 128 runs (161 atoms): 112 to 794 s each on 16 vCPUs (AMD EPYC, Intel Xeon).", "HSE06 single point, 4 runs (161 atoms): 350 to 705 s each on 16 vCPUs (AMD EPYC, Intel Xeon)."]}